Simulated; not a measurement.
{"formula": "K8At5Br3", "space_group": "R-3m", "property": "point defect", "of": {"defect": "interstitial At"}, "method": {"name": "r²SCAN+rVV10 supercell at one k-point, searched from several starting structures in PBEsol, corrected for its size, and set against HSE06's band edges", "program": "VASP 6.6.1, with our DFT code for the band edges and the permittivity, and pydefect 0.10.1 for the correction", "known_error": "This sort of defect wasn't checked systematically, but donors' levels deeper than 0.1 eV were 0.4 eV from measured ones on average, and anion vacancies' 0.6 eV; formation energies were 0.5 eV off for Schottky and Frenkel pairs, nearly all in halides, and a like calculation of neutral oxygen vacancies was 0.8 eV off."}, "notes": ["Charges from +1 to −1 were calculated, in a supercell of 48 atoms whose images lie 9.8 Å apart. There, at one mean-value k-point, away from Γ, VASP relaxed twelve defect structures with PBEsol, and then, with r²SCAN+rVV10, the best at each charge that the defect held. A relaxation stops, often at its first step in the second functional, once it is predicted to gain under 4 meV more in the first or 8 meV in the second, and that gain is counted. One that runs out of steps may have up to 50 meV left. The size correction (after Kumagai and Oba) uses a static permittivity of 5.1.", "The remaining notes are on the crystal's structure and ground state.", "Nearly all the compounds of At from which the hull is built are copies of like elements' compounds, so a missing competing phase is likelier than usual.", "Spin–orbit coupling, left out unless a result names it, is strong in At. In our r²SCAN tests it raised four astatides' formation energies by 0.2 eV per At atom, lowered KAtF₄'s by as much, and narrowed the astatides' gaps by up to 0.9 eV.", "The gap in r²SCAN+rVV10 is typically 20 to 30% too narrow, by our tests.", "With spin–orbit coupling a gap in r²SCAN+rVV10 is usually too narrow, so it needn't be nearer the real one than the gap without."], "caution": "Some of these results are doubtful; see the notes after them.", "structure": {"cell": {"a": 9.811, "c": 24.129}, "sites": [["K", "6c", 0, 0, 0.2579], ["K", "18h", 0.1609, 0.8391, 0.5891], ["At", "3a", 0, 0, 0], ["At", "3b", 0, 0, 0.5], ["At", "9d", 0.5, 0, 0.5], ["Br", "9e", 0.5, 0, 0]], "relaxed_in": "r²SCAN+rVV10", "starting_structure": "a guess, made by putting other elements into another crystal's structure, with its cell estimated from like compounds, by learned potentials and a fit to DFT's volumes"}, "values": {"stable_charges": null, "transition_levels": null, "formation_energy_with_fermi_level_at_valence_band_top_eV": null, "formation_energy_with_fermi_level_in_mid_gap_eV": null}, "ground_state": {"method": "r²SCAN+rVV10", "program": "our DFT code", "energy_above_hull_meV_per_atom": 15, "magnetic_order": "none"}, "notes_on_the_results": {"notes": ["The band edges are HSE06's, by our DFT code, 4.0 eV apart. Aligned by the mean electrostatic potential, HSE06's valence-band top lies 0.32 eV below r²SCAN+rVV10's, and its conduction-band bottom 0.11 eV above r²SCAN+rVV10's, whose gap is 3.59 eV with the supercell's settings. These values leave out spin–orbit coupling, which narrows the ground state's gap by 0.81 eV. Unless it is said below, a deep level stays put while those edges move, so its depth changes by that edge's shift.", "The defect's levels aren't settled, since at a charge of +1 a run didn't finish or didn't settle.", "The study goes on without counting those runs of the defect, so none of the numbers below is settled. As the Fermi level rises through the gap, the defect's charge goes from +1 to −1. (+1/−1) lies 2.10 eV above the valence-band top and 1.92 eV below the conduction-band bottom. It takes more than one electron at once (negative U), and there the charge 0 lies 0.30 eV higher. A missing state could only deepen the acceptor level.", "At a charge of −1, it has 5 K at 3.33 to 4.06 Å and 1 Br at 3.52 Å, and one Br atom has moved 2.6 Å away from it. At a charge of +1, it has 2 At at 3.22 Å and 2 K at 3.39 to 3.42 Å, and 3 K atoms have moved 0.6 to 0.8 Å off their sites.", "Formation energy, not settled: 1.28 eV with the Fermi level in mid-gap (−0.72 eV at the valence-band top and −0.54 eV at the conduction-band bottom), under the conditions of growth that favour the defect most, with a chemical potential, counted from the element at 0 K, of −0.10 eV for At, in equilibrium with Br₂ gas at 1000 K and 1 bar, solid KBr from the Materials Project and solid KAt (structure by analogy). Under the conditions that favour it least, it costs 2.88 eV more. Where the energy is below zero, the defect would form until it had moved the Fermi level. These energies put the crystal 15 meV per atom above its competing phases of other formulas, which is within the functional's error, so it is taken as level with them, which narrows the chemical potentials' range or fixes them.", "At a charge of 0 the defect can capture an electron from the conduction-band bottom, which frees 2.22 eV. Its luminescence isn't settled, since its levels aren't, so these numbers are only for information. The atoms then rearrange, by 80.4 amu^½ Å in mass-weighted distance, and give 2.39 eV to phonons, which is more than that, so it gives off no light. Of that relaxation, 0.16 eV is the correction for the cell's size, mostly for the ions' polarisation beyond it. The motion and its forces are only those within the cell. An atom moves by 1.5 Å or more, so that distance is too long if a like site lies nearer. By the forces that set off that motion, the phonons' mean energy is 5 meV, and so the Huang–Rhys factor is 446. The two states' parabolas cross 0.00 eV up, which is the classical barrier to capture without light. Any error in HSE06's gap passes into these energies. This capture is at the level (0/−1), 1.80 eV above the valence-band top and 2.22 eV below the conduction-band bottom. That isn't among the levels above, since the state at a charge of 0 misses being stable by 0.30 eV where it comes nearest. In that state, with one unpaired electron and 98% of the atoms' spin on three At, it has 4 K at 3.26 to 3.58 Å, 2 At at 3.33 Å and 1 Br at 3.89 Å, and one K atom has moved 0.8 Å away from it.", "At a charge of +1 at least one starting structure didn't settle, or rearranged the whole cell, and is left out.", "Each charge's spin was chosen at a k-point that splits degenerate levels, and in PBEsol unless another came close there, so a higher one may be the true one. Only its likeliest places were calculated, so a lower one may have been missed. At a charge of −1 it has pushed one Br so far that it may have taken that atom's site, and left that atom as the interstitial. The two may then cost less apart. Only the nearest neighbours are listed, so longer bonds may be left out."]}, "run_times": {"this_property": ["Our DFT code, r²SCAN single point, 2 runs (16 atoms): 23 s (16 k-points) and 52 s (4×4×4 k-mesh) on 4 vCPUs (Intel Xeon).", "Our DFT code, r²SCAN single point with band energies (16 atoms, 16 k-points, bands at 26 k-points): 18 s on 16 vCPUs (Intel Xeon).", "Our DFT code, r²SCAN single point with band energies, 2 runs (16 atoms): 22 s (16 k-points, bands at 3 k-points) and 43 s (3×3×3 k-mesh, bands at 4 k-points) on 4 vCPUs (Intel Xeon).", "Our DFT code, HSE06 single point (16 atoms, 2×2×2 k-mesh): 39 s on 16 vCPUs (AMD EPYC).", "Our DFT code, r²SCAN DFPT Γ-point phonons, permittivity and Born charges with their ground state (16 atoms, 16 k-points, 144-point k-mesh for the field's response in a reduced basis): 12 min on 16 vCPUs (Intel Xeon).", "pydefect, finite-size charge corrections, 13 runs: 2 to 3 s each on 4 vCPUs, summing to 32 s.", "Its runs, timed or not, include those on the perfect crystal, and any on an element, but not those behind its hull of competing phases."]}}